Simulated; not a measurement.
{"formula": "Be2Si2AsP3", "space_group": "C2", "property": "point defect", "of": {"defect": "V on Be's site"}, "method": {"name": "HSE06 supercell at one k-point, with the atoms held where r²SCAN left them after a search in PBEsol, and corrected for its size", "program": "VASP 6.6.1, with our DFT code for the band gap and the permittivities, and pydefect 0.10.1 for the correction", "known_error": "Twelve levels of V to Ni in five semiconductors, none an oxide or halide, lay 0.2 eV too near the valence band on average and up to 0.75."}, "notes": ["Charges from +3 to −3 were calculated, in a supercell of 48 atoms whose images lie 9.7 Å apart. There, at one mean-value k-point, away from Γ, VASP relaxed 41 defect structures with PBEsol, and then, with r²SCAN, the best at each charge that the defect held. A relaxation stops, often at its first step in the second functional, once it is predicted to gain under 4 meV more in the first or 8 meV in the second, and that gain is counted. One that runs out of steps may have up to 50 meV left. The size correction (after Kumagai and Oba) uses a static permittivity of 9.9 to 10.3 by axis.", "VASP then ran HSE06 on four of the defect's structures and on the perfect cell, with the atoms held. Those are the states that were stable in r²SCAN or might become so, with any other spin that lay lowest in PBEsol but that neither of the two could hold, and the hybrid hasn't tested any other charge. The valence-band top is the perfect cell's highest level, moved by r²SCAN's step from its k-point to the true top, and the gap of 1.7 eV is HSE06's by our DFT code.", "Where V has a partly filled d or f shell, its levels are less sure, since its structures and spins come from semilocal functionals, and a hybrid too can misplace such a shell.", "Only the nearest neighbours are listed, so longer bonds may be left out.", "The remaining notes are on the crystal's structure and ground state.", "The gap in r²SCAN is typically 20 to 30% too narrow, by our tests."], "values": {"host_band_gap_eV": 1.68, "stable_charges": [1, 0], "transition_levels": [{"charges": "+1/0", "above_valence_band_eV": 1.04, "below_conduction_band_eV": 0.64}]}, "structure": {"cell": {"a": 11.519, "b": 5.168, "c": 5.174, "beta": 116.53}, "sites": [["Be", "4c", 0.128, 0, 0.8702], ["Si", "4c", 0.1268, 0.4867, 0.3824], ["As", "2a", 0, 0.761, 0], ["P", "2b", 0, 0.2283, 0.5], ["P", "4c", 0.25, 0.2424, 0.2379]], "relaxed_in": "r²SCAN", "starting_structure": "a calculated one from the Open Quantum Materials Database"}, "ground_state": {"method": "r²SCAN", "program": "our DFT code", "energy_above_hull_meV_per_atom": 4, "magnetic_order": "none"}, "notes_on_the_results": {"notes": ["As the Fermi level rises through the gap, the defect's charge goes from +1 to 0. (+1/0) lies 1.04 eV above the valence-band top and 0.64 eV below the conduction-band bottom. No negative state was found to be stable in the gap (though the crossing (0/−1) lies only 0.34 eV inside the conduction band).", "Counting from the valence-band top, the study from r²SCAN's energies, in the same gap, has (+1/0) at 1.21 eV.", "At a charge of +1, with two unpaired electrons and 87% of the atoms' spin on one V, it has 3 P at 2.35 Å and 1 As at 2.42 Å, where Be had 3 P at 2.18 Å and 1 As at 2.24 Å. At a charge of 0, with three unpaired electrons and 90% of the atoms' spin on one V, it has 3 P at 2.36 Å and 1 As at 2.45 Å, where Be had 3 P at 2.18 Å and 1 As at 2.24 Å.", "In HSE06 some of the charge is in a band at a charge of +3, so that state is left out."]}, "run_times": {"this_property": ["Our DFT code, r²SCAN single point (8 atoms, 75 k-points): 9 s on 4 vCPUs (AMD EPYC).", "Our DFT code, HSE06 single point with band energies (8 atoms, 128 k-points, bands at 1 k-point): 62 s on 16 vCPUs (AMD EPYC).", "Our DFT code, r²SCAN single point with band energies (8 atoms, 128 k-points, bands at 4 k-points): 11 s on 4 vCPUs (AMD EPYC).", "Our DFT code, r²SCAN DFPT Γ-point phonons, permittivity and Born charges with their ground state (8 atoms, 144 k-points, 9×9×9 k-mesh for the density and further k-points of its own for the field's response): 47 s on 16 vCPUs (AMD EPYC).", "pydefect, finite-size charge corrections, 47 runs: 2 to 3 s each on 4 vCPUs, summing to 99 s.", "Its runs, timed or not, include those on the perfect crystal, and the semilocal search for the defect's structures."]}}